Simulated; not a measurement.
{"formula": "LaYGe", "space_group": "I4/mmm", "property": "Bader charges", "method": {"name": "r²SCAN, with Bader's analysis of the density", "program": "our DFT code", "known_error": "In our tests on over 100 crystals, our DFT code's and VASP's mean charges of an element differed by 0.01 e in the median, and by about 0.3 e at most, in perchlorates, where our DFT code's match a calculation with all the electrons."}, "notes": ["A Bader charge is not an oxidation state: in a salt it's usually smaller, and in an alloy it also counts how the atoms share the space.", "Our own script averages the atoms' charges, and gives any maximum of the density on a bond between two like atoms of a non-metal or metalloid to those atoms.", "Electrons between the atoms, as in an electride, count as an atom's unless the density has a maximum there.", "The remaining notes are on the crystal's structure and ground state.", "r²SCAN can give a metal moments that are too large, or that the real one lacks, and can choose the wrong order."], "values": {"mean_charges_e": {"La": 1.24, "Y": 0.95, "Ge": -2.19}, "mean_basin_volumes_Å3": {"La": 27.8, "Y": 21.4, "Ge": 37.0}}, "structure": {"cell": {"a": 4.541, "c": 16.719}, "sites": [["La", "4e", 0, 0, 0.181], ["Y", "4c", 0, 0.5, 0], ["Ge", "4e", 0, 0, 0.3748]], "relaxed_in": "r²SCAN", "starting_structure": "a calculated one from the Alexandria database"}, "ground_state": {"method": "r²SCAN", "program": "our DFT code", "energy_above_hull_meV_per_atom": 36, "magnetic_order": "ferromagnetic"}, "run_times": {"this_property": ["Our DFT code, r²SCAN single point with Bader charges (6 atoms, 512 k-points, spin-polarised): 57 s on 4 vCPUs (AMD EPYC)."]}}